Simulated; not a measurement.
{"formula": "GeTe", "space_group": "R3m", "property": "core-level binding energy in X-ray photoemission", "of": {"line": "Ge 3d5/2"}, "method": {"name": "HSE06 without the valence electrons' spin–orbit coupling, with a core electron taken out of one atom in a supercell of 32 atoms, and the valence electrons relaxed (ΔSCF)", "program": "dft", "known_error": "In our tests without moments, this calculation in HSE06 put 15 measured lines of elements past Ti too low by 0.4 to 2.8 eV, so only differences between one element's crystals should be set against measurements."}, "notes": ["The hole leaves the supercell charged. The DFT code adds 0.06 eV for its periodic images, with the electrons' permittivity of 31.0 to 39.9 that it gives in r²SCAN.", "Counted from the valence band's top, an energy tells as much of that top as of the atom's charge, and a spectrum that is counted from the Fermi level would lie higher.", "If the valence band's top is mainly of the p states of Te, spin–orbit coupling would raise it, and the energy with it, by tenths of an eV.", "The energies are the calculation's own, with no measured line to set their scale. In the supercell, the DFT code's search for a lower state of the electrons was off. Satellites, vibrations and surfaces are left out.", "The remaining notes are on the crystal's structure and ground state.", "A real form can lie above another if it is made at high pressure or temperature. DFT can also misrank two forms, as r²SCAN puts rutile above anatase, and hcp Co above bcc.", "Without spin–orbit coupling, a narrow gap in r²SCAN+rVV10 of a compound of Sb, Te, Hg or Tl can be too wide as well as too narrow."], "caution": "The crystal's structure or ground state is in some doubt; see the notes after the results.", "values": {"binding_energy_from_the_valence_band_top_eV": 29.33, "counted_from": "the valence band's top"}, "structure": {"cell": {"a": 4.172, "c": 10.81}, "sites": [["Ge", "3a", 0, 0, 0], ["Te", "3a", 0, 0, 0.4677]], "relaxed_in": "r²SCAN+rVV10", "starting_structure": "a calculated one from the Materials Project"}, "ground_state": {"method": "r²SCAN+rVV10", "program": "dft", "energy_above_hull_meV_per_atom": 24, "magnetic_order": "none"}, "notes_on_the_results": {"notes": ["The same calculation in plain r²SCAN gives 30.13 eV. Part of that difference is the core's own, and alike in all of the element's crystals.", "The energies include +0.21 eV, by which a finer search of the k-points moves their zero in the ground state's own functional.", "The remaining notes are on the crystal's structure and ground state.", "The crystal lies 24 meV per atom above another structure of this formula, one from Alexandria in space group R-3m, whose strongest bonds, judged by their lengths, form layers."]}, "run_times": {"this_property": ["HSE06 single point (2 atoms, 128 k-points): 7 s on 16 vCPUs (AMD EPYC).", "r²SCAN DFPT permittivity and Born charges with their ground state (2 atoms, 9×9×9 k-mesh, 18×18×18 k-mesh for the density and further k-points of its own for the field's response): 1.7 min on 4 vCPUs (AMD EPYC).", "pydefect, image-charge correction: 2 s on 4 vCPUs (AMD EPYC).", "HSE06 ΔSCF core-level binding energy from a ground state and a spin-polarised core-hole run (32 atoms, 2×2×2 k-mesh): 13 min on 16 vCPUs (AMD EPYC).", "r²SCAN+rVV10 single point (2 atoms, 128 k-points): 5 s on 4 vCPUs (AMD EPYC).", "r²SCAN single point (2 atoms, 128 k-points): 4 s on 4 vCPUs (AMD EPYC).", "r²SCAN ΔSCF core-level binding energy from a ground state and a spin-polarised core-hole run (32 atoms, 2×2×2 k-mesh): 37 s on 16 vCPUs (AMD EPYC).", "Together these used 3.8 vCPU-hours."]}}